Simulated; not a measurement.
{"formula": "Na3LuI6", "space_group": "C2", "property": "electric field gradients and quadrupole couplings", "method": {"name": "r²SCAN+rVV10", "program": "dft", "known_error": "In our tests on 74 crystals, 83 quadrupole couplings of various elements lay typically 10% from the measured ones, and within 25% four times in five, though small ones can be far off."}, "notes": ["The gradients are for atoms at rest. Vzz is the tensor's principal value of largest size. A coupling is the size of eQVzz/h, for the isotope's tabulated quadrupole moment Q (Stone, IAEA, INDC(NDS)-0833, 2021). A site's number counts its element's sites in the structure's order.", "Spin–orbit coupling is left out, which can move the gradients at and beside Lu and I. In our tests it moved some heavy elements' by next to nothing, and Bi's in Bi₂Se₃ by over half.", "The remaining notes are on the crystal's structure and ground state.", "The gap of a halide in r²SCAN+rVV10 is typically 25 to 35% too narrow, by our tests.", "With spin–orbit coupling a gap in r²SCAN+rVV10 is usually too narrow, so it needn't be nearer the real one than the gap without."], "structure": {"cell": {"a": 7.72, "b": 13.281, "c": 7.66, "beta": 110.14}, "sites": [["Na", "2a", 0, 0, 0], ["Na", "2a", 0, 0.3354, 0], ["Na", "2b", 0, 0.8397, 0.5], ["Lu", "2a", 0, 0.6673, 0], ["I", "4c", 0.2332, 0.6673, 0.7602], ["I", "4c", 0.2415, 0.8244, 0.2453], ["I", "4c", 0.2406, 0.5103, 0.2451]], "relaxed_in": "r²SCAN+rVV10", "starting_structure": "a calculated one, made by putting other elements into a structure from the Materials Project or the Crystallography Open Database and relaxing it with the learned potential PET-OMat"}, "values": {"sites": {"Na1": {"Vzz_1e21_V_per_m2": 0.056, "asymmetry": 0.16, "isotope": "23Na", "quadrupole_coupling_size_MHz": 0.14, "highest_NQR_line_MHz": 0.07}, "Na2": {"Vzz_1e21_V_per_m2": 0.2, "asymmetry": 0.39, "isotope": "23Na", "quadrupole_coupling_size_MHz": 0.511, "highest_NQR_line_MHz": 0.262}, "Na3": {"Vzz_1e21_V_per_m2": -0.23, "asymmetry": 0.36, "isotope": "23Na", "quadrupole_coupling_size_MHz": 0.567, "highest_NQR_line_MHz": 0.29}, "Lu": {"Vzz_1e21_V_per_m2": -2.28, "asymmetry": 0.69, "isotope": "175Lu", "quadrupole_coupling_size_MHz": 192, "highest_NQR_line_MHz": 39.2}, "I1": {"Vzz_1e21_V_per_m2": 11.5, "asymmetry": 0.75, "Vzz_axis": "towards a neighbouring Lu", "isotope": "127I", "quadrupole_coupling_size_MHz": 192, "highest_NQR_line_MHz": 52.9}, "I2": {"Vzz_1e21_V_per_m2": 11.8, "asymmetry": 0.73, "Vzz_axis": "towards a neighbouring Lu", "isotope": "127I", "quadrupole_coupling_size_MHz": 197, "highest_NQR_line_MHz": 54.5}, "I3": {"Vzz_1e21_V_per_m2": 18.5, "asymmetry": 0.03, "Vzz_axis": "along its bonds to Lu and Na", "isotope": "127I", "quadrupole_coupling_size_MHz": 309, "highest_NQR_line_MHz": 92.6}}}, "ground_state": {"method": "r²SCAN+rVV10", "program": "dft", "energy_above_hull_meV_per_atom": 12, "magnetic_order": "none"}, "notes_on_the_results": {"notes": ["By Löwdin's projections, I1's p orbital along the axis of Vzz holds 1.77 electrons, and the two across it 1.87 each on average; I2's p orbital along the axis of Vzz holds 1.77 electrons, and the two across it 1.87 each on average; I3's p orbital along the axis of Vzz holds 1.76 electrons, and the two across it 1.88 each on average. These counts move charge from anions to cations, so they compare only between sites with like neighbours, and to about 0.03 electron. In our tests an imbalance of under 0.2 electron followed the gradient poorly."]}, "run_times": {"this_property": ["r²SCAN+rVV10 single point with electric field gradients (10 atoms, 5×5×5 k-mesh): 28 s on 16 vCPUs (Intel Xeon).", "r²SCAN+rVV10 single point (10 atoms, 5×5×5 k-mesh): 27 s on 16 vCPUs (Intel Xeon).", "Together these used 15 vCPU-minutes."]}}